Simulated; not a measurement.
{"formula": "BaGaGeH", "space_group": "P3m1", "property": "band gap under pressure", "method": {"name": "r²SCAN, from cells of slightly less and more volume with the shape and atoms relaxed, at 0 K", "program": "dft", "known_error": "In our tests of r²SCAN on nine mostly stiff crystals without moments, the gap's dE/d ln V was on average 1.0 eV from the measured one and its dE/dP 7 meV per GPa, though a soft crystal's error per GPa can be many times that."}, "structure": {"cell": {"a": 4.326, "c": 5.252}, "sites": [["Ba", "1a", 0, 0, 0], ["Ga", "1b", "1/3", "2/3", 0.4523], ["Ge", "1c", "2/3", "1/3", 0.5525], ["H", "1b", "1/3", "2/3", 0.1246]], "relaxed_in": "r²SCAN", "starting_structure": "a calculated one from the Materials Project"}, "values": {"gap_slope_with_pressure_meV_per_GPa": 101, "gap_slope_with_log_volume_eV": -4.82, "least_direct_gap_slope_with_log_volume_eV": -4.82, "hydrostatic_bulk_modulus_GPa": 47.8}, "ground_state": {"method": "r²SCAN", "program": "dft", "energy_above_hull_meV_per_atom": 0, "band_gap_eV": 0.57, "magnetic_order": "none"}, "notes_on_the_results": {"notes": ["With 2% less and more volume (steps of 0.02 in ln V), and the shape and atoms relaxed, the pressure changes by +1.00 and −0.92 GPa, which is a bulk modulus of 47.8 GPa. Each 1% of volume changes a by 0.25% and c by 0.50%.", "The r²SCAN gap changes by +95 meV when squeezed and by −98 meV when stretched, so dE/d ln V is −4.82 eV and dE/dP is 100.7 meV per GPa.", "The gap stays direct, so the least direct gap has nearly the same slope.", "The remaining notes are on the crystal's structure and ground state.", "At its size, the gap in r²SCAN is typically 20 to 40% too narrow, by our tests, and can be under half the real one."]}, "run_times": {"this_property": ["r²SCAN relaxation in a fixed cell, 5 runs (4 atoms, 525 k-points): from 11 s (1 step) to 27 s (4 steps) on 4 vCPUs (AMD EPYC), summing to 86 s.", "r²SCAN single point with band energies, 3 runs (4 atoms, 288 k-points, bands at 39 k-points): 10 s each on 4 vCPUs (AMD EPYC), summing to 30 s.", "Together these used 7.7 vCPU-minutes."]}}